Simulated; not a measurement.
{"formula": "ScNiZn", "space_group": "Cmcm", "property": "relaxed structure and formation energy", "method": {"name": "r²SCAN", "program": "dft", "known_error": "On alloys and other crystals with few anions or none in our tests, it missed measured formation enthalpies by 0.05 eV per atom and volumes by 1.5% on average. Its competing phases and elements may have used one too. Put on one zero, their energies agreed within 0.13 meV per atom in nine of ten, but about one magnetic run in fifty ended in another state."}, "notes": ["A learned potential took the relaxation's first steps, and DFT finished it. No distortion of lower symmetry was looked for, except any that an order of spins or orbitals brings, so the crystal may be unstable against one.", "The hull is built from a list of measured and predicted phases of these elements, in the same method. Most of those were relaxed by a learned potential and then loosely by DFT, which in a few left the potential's cell as it was.", "In our tests the cohesive energies of 22 transition metals missed by 0.4 eV per atom on average, and a compound carries its elements' errors in proportion.", "The states at the Fermi level are averaged over about 0.1 eV.", "Our list of phases has no other structure of this formula, so none was compared."], "structure": {"cell": {"a": 4.041, "b": 8.914, "c": 5.082}, "sites": [["Sc", "4c", 0, 0.2943, 0.25], ["Ni", "4c", 0, 0.5894, 0.25], ["Zn", "4a", 0, 0, 0]], "relaxed_in": "r²SCAN", "before_relaxation": {"source": "a calculated one, made by putting other elements into a structure from the Materials Project or the Crystallography Open Database and relaxing it with the learned potential PET-OMat", "space_group": "Cmcm", "cell": {"a": 4.079, "b": 8.94, "c": 5.131}, "sites": [["Sc", "4c", 0, 0.2951, 0.25], ["Ni", "4c", 0, 0.5935, 0.25], ["Zn", "4a", 0, 0, 0]]}}, "values": {"formation_energy_eV_per_atom": -0.48, "energy_above_hull_meV_per_atom": 0, "cohesive_energy_eV_per_atom": 3.86, "band_gap_eV": 0.0, "states_at_fermi_level_per_eV_per_atom": 0.57, "unenhanced_sommerfeld_coefficient_mJ_per_K2_per_mol_of_atoms": 1.35, "density_g_per_cm3": 6.13, "volume_Å3_per_atom": 15.25, "magnetic_order": "none", "dimensions_of_bonding": 3, "is_polar": false, "nearest_neighbours_Å": {"Ni–Zn": 2.52, "Sc–Ni": 2.63}, "neighbours": {"Sc": "5 Ni (1 at 2.63, 2 at 2.72 and 2 at 2.74 Å), 6 Zn (2 at 2.91 and 4 at 3.01 Å) and 4 Sc at 3.34 Å", "Ni": "4 Zn at 2.52 Å, 5 Sc (1 at 2.63, 2 at 2.72 and 2 at 2.74 Å) and 2 Ni at 3.00 Å", "Zn": "4 Ni at 2.52 Å, 2 Zn at 2.54 Å and 6 Sc (2 at 2.91 and 4 at 3.01 Å)"}, "lowest_mixture_of_other_formulas": [{"formula": "Sc2Ni2Zn3", "space_group": "C2/m", "share_of_atoms": 0.583, "formation_energy_eV_per_atom": -0.447, "structure_is_by_analogy": true}, {"formula": "Sc2Ni2Zn", "space_group": "Immm", "share_of_atoms": 0.417, "formation_energy_eV_per_atom": -0.493, "structure_is_from": "OQMD"}], "energy_above_that_mixture_meV_per_atom": -14}, "notes_on_the_results": {"notes": ["The formation energy is relative to hcp Sc (ferromagnetic in r²SCAN, unlike the real metal; the moments lower it by about 40 meV per atom), ferromagnetic fcc Ni and hcp Zn.", "The relaxed crystal is itself among the listed phases, one built by analogy with a form of ScPdZn.", "No lower state came from starting with parallel or opposed spins."]}, "run_times": {"relaxation_and_ground_state": ["r²SCAN single point, 9 runs: from 11 s (6 atoms, 384 k-points, spin-polarised, light settings) to 38 s (12 atoms, 192 k-points, spin-polarised, light settings) on 4 vCPUs (AMD EPYC), summing to 3.0 min.", "r²SCAN single point, 2 runs (12 atoms, 192 k-points, spin-polarised, light settings): 13 to 16 s each on 16 vCPUs (AMD EPYC).", "r²SCAN relaxation (6 atoms, 480 k-points, 5 steps): 25 s on 4 vCPUs (AMD EPYC).", "r²SCAN single point with band energies (6 atoms, 480 k-points, bands at 394 k-points): 10 s on 16 vCPUs (AMD EPYC).", "Together these used 24 vCPU-minutes."]}}